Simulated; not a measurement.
{"formula": "Ag2ZnSnTe4", "space_group": "I-4", "property": "point defect", "of": {"defect": "N on Te's site"}, "method": {"name": "DD-RSH-CAM supercell at one k-point, with the atoms held where r²SCAN+rVV10 left them after a search in PBEsol, and corrected for its size", "program": "VASP 6.6.1, with our DFT code for the band gap and the permittivities, and pydefect 0.10.1 for the correction", "known_error": "Four deep acceptors' levels were 0.4 to 1.2 eV deeper than measured."}, "notes": ["Those differ slightly, which adds to the error of any difference between the runs, and can by itself fail a check.", "Charges from +1 to −1 were calculated, in a supercell of 48 atoms whose images lie 11.8 Å apart. There, at one mean-value k-point, away from Γ, VASP relaxed eleven defect structures with PBEsol, and then, with r²SCAN+rVV10, the best at each charge that the defect held. A relaxation stops, often at its first step in the second functional, once it is predicted to gain under 4 meV more in the first or 8 meV in the second, and that gain is counted. One that runs out of steps may have up to 50 meV left. The size correction (after Kumagai and Oba) uses a static permittivity of 11.2 to 11.9 by axis, from our DFT code's perturbation theory with r²SCAN. That functional gives this crystal a direct gap of only 0.45 eV, so the permittivity is a rough one, from a coarse k-mesh that avoids the points of high symmetry.", "Only the nearest neighbours are listed, so longer bonds may be left out.", "A shallow level's depth isn't the hybrid's own, since the model takes its mass and permittivity from the study in r²SCAN.", "The remaining notes are on the crystal's structure and ground state.", "The ground state's two gaps alone don't show whether spin–orbit coupling has inverted the bands.", "r²SCAN+rVV10 puts Cu's and Ag's filled d levels too high, so such a compound's gap is typically 0.6 to 1.1 eV too narrow, and can close.", "With spin–orbit coupling a gap in r²SCAN+rVV10 is usually too narrow, unless the bands are inverted, so it needn't be nearer the real one than the gap without."], "caution": "Some of these results are doubtful; see the notes after them.", "values": {"host_band_gap_eV": 1.08, "stable_charges": [0, -1], "transition_levels": [{"charges": "0/-1", "above_valence_band_eV": 0.04, "below_conduction_band_eV": 1.04, "kind": "shallow acceptor"}]}, "structure": {"cell": {"a": 6.388, "c": 12.38}, "sites": [["Ag", "2a", 0, 0, 0], ["Ag", "2c", 0, 0.5, 0.25], ["Zn", "2b", 0, 0, 0.5], ["Sn", "2d", 0, 0.5, 0.75], ["Te", "8g", 0.241, 0.2419, 0.3806]], "relaxed_in": "r²SCAN+rVV10", "starting_structure": "a calculated one, made by putting other elements into a structure from the Materials Project or the Crystallography Open Database and relaxing it with the learned potential PET-OMat"}, "ground_state": {"method": "r²SCAN+rVV10", "program": "our DFT code", "energy_above_hull_meV_per_atom": 18, "magnetic_order": "none"}, "notes_on_the_results": {"notes": ["VASP then ran DD-RSH-CAM on two of the defect's structures and on the perfect cell, with the atoms held. Those are the states that were stable in r²SCAN or might become so, and the hybrid hasn't tested any other charge. The valence-band top is the perfect cell's highest level, moved by r²SCAN's step from its k-point to the true top, and the gap of 1.1 eV is DD-RSH-CAM's by our DFT code. These values leave out spin–orbit coupling, which narrows the ground state's gap by 0.18 eV. DD-RSH-CAM's share of exact exchange falls from 100% at short range to 9% at long range, which is the inverse of the crystal's electronic permittivity, and is half way between at 0.4 Å.", "As the Fermi level rises through the gap, the defect's charge goes from 0 to −1. (0/−1) is shallow: no deeper state of its hole was found, and a hydrogen-like model with a calculated band mass of 0.41 free-electron masses binds it by roughly 0.043 eV. No positive state was found to be stable in the gap.", "Counting from the valence-band top, the study from r²SCAN+rVV10's energies, in HSE06's gap of 0.9 eV, has (0/−1) shallow, about 0.043 eV from the valence-band top by a hydrogen-like model.", "At a charge of −1, it has 1 Zn at 1.93 Å, 1 Sn at 2.04 Å and 2 Ag at 2.23 to 2.26 Å, where Te had 1 Zn at 2.63 Å, 2 Ag at 2.77 Å and 1 Sn at 2.78 Å, and lies 0.3 Å off the site, and 2 Ag atoms have moved 0.7 Å towards the defect's site.", "In DD-RSH-CAM some of the charge is in a band at a charge of 0, so that state is left out.", "At a charge of −1, DD-RSH-CAM leaves a force of 0.7 eV/Å, net of any in the perfect cell, on an atom, so that state might gain up to some tenths of an eV by relaxing.", "These further numbers aren't settled. A state at a charge of 0 isn't counted, since some of the charge is in a band. If it is counted, then by DD-RSH-CAM's own states, at 0 and −1, (0/−1) lies 0.00 eV inside the valence band. The energy of so spread a hole depends on the cell. At its one k-point, the perfect crystal's highest filled level lies 0.22 eV below the valence-band top, and the hole gains up to 0.15 eV by exchange with itself."]}, "run_times": {"this_property": ["Our DFT code, r²SCAN DFPT permittivity and Born charges with their ground state (8 atoms, 144 k-points, further k-points of its own for the field's response): 7.0 min on 4 vCPUs (Intel Xeon 6975P-C).", "Our DFT code, RPA@r²SCAN dielectric matrix at one q-point with its ground state (8 atoms, 4 k-points, 1,054 empty bands, 150 eV screening cutoff): 31 s on 16 vCPUs (AMD EPYC).", "Our DFT code, DD-RSH-CAM single point (8 atoms, 75 k-points): 97 s on 16 vCPUs (AMD EPYC).", "Our DFT code, DD-RSH-CAM's screened stand-in single point with band energies (8 atoms, 75 k-points, bands at 1 k-point): 2.3 min on 16 vCPUs (AMD EPYC).", "Our DFT code, r²SCAN single point, 2 runs (8 atoms): 10 s (36 k-points) and 22 s (144 k-points) on 4 vCPUs.", "Our DFT code, r²SCAN single point with band energies, 2 runs (8 atoms, 5×5×5 k-mesh): 15 s (bands at 3 k-points) and 41 s (bands at 80 k-points) on 4 vCPUs.", "Our DFT code, HSE06 single point with band energies (8 atoms, 75 k-points, bands at 1 k-point): 80 s on 16 vCPUs (AMD EPYC).", "Our DFT code, HSE06 single point (8 atoms, 75 k-points): 65 s on 16 vCPUs (AMD EPYC).", "Our DFT code, r²SCAN single point with band energies (8 atoms, 75 k-points, bands at 4 k-points): 7 s on 4 vCPUs (Intel Xeon 6975P-C).", "Our DFT code, r²SCAN DFPT permittivity and Born charges with their ground state (8 atoms, 32 k-points): 1.8 min on 16 vCPUs (AMD EPYC).", "Our DFT code, r²SCAN DFPT Γ-point phonons with their ground state (8 atoms, 32 k-points): 62 min on 4 vCPUs (Intel Xeon Platinum 8488C).", "pydefect, finite-size charge corrections, 12 runs: 2 to 3 s each on 4 vCPUs (AMD EPYC), summing to 35 s.", "Its runs, timed or not, include those on the perfect crystal, and the semilocal search for the defect's structures."]}}